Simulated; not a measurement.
{"formula": "Y6Ag5Bi", "space_group": "Immm", "property": "Bader charges", "method": {"name": "r²SCAN, with Bader's analysis of the density", "program": "our DFT code", "known_error": "In our tests on over 100 crystals, our DFT code's and VASP's mean charges of an element differed by 0.01 e in the median, and by about 0.3 e at most, in perchlorates, where our DFT code's match a calculation with all the electrons."}, "notes": ["Sites are numbered by element in the order of the structure's list, and are given only where an element's atoms differ by 0.05 e or more.", "A Bader charge is not an oxidation state: in a salt it's usually smaller, and in an alloy it also counts how the atoms share the space.", "Our own script averages the atoms' charges, and gives any maximum of the density on a bond between two like atoms of a non-metal or metalloid to those atoms.", "Electrons between the atoms, as in an electride, count as an atom's unless the density has a maximum there.", "The values leave out spin–orbit coupling."], "structure": {"cell": {"a": 5.166, "b": 7.317, "c": 15.716}, "sites": [["Y", "4g", 0, 0.2399, 0], ["Y", "8l", 0, 0.2545, 0.3292], ["Ag", "2b", 0, 0.5, 0.5], ["Ag", "4i", 0, 0, 0.1661], ["Ag", "4j", 0.5, 0, 0.3256], ["Bi", "2c", 0.5, 0.5, 0]], "relaxed_in": "r²SCAN", "starting_structure": "a calculated one from the Alexandria database"}, "values": {"mean_charges_e": {"Y": 1.58, "Ag": -1.57, "Bi": -1.66}, "charges_of_unlike_sites_e": {"Ag1": -1.5, "Ag2": -1.67, "Ag3": -1.51}, "mean_basin_volumes_Å3": {"Y": 17.5, "Ag": 30.8, "Bi": 38.3}}, "ground_state": {"method": "r²SCAN", "program": "our DFT code", "energy_above_hull_meV_per_atom": 58, "magnetic_order": "none"}, "run_times": {"this_property": ["Our DFT code, r²SCAN single point with Bader charges (12 atoms, 320 k-points): 12 s on 16 vCPUs (AMD EPYC)."]}}